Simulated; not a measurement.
{"formula": "PbY2I2", "space_group": "R-3m", "property": "spin–orbit splittings at the band edges", "method": {"name": "r²SCAN with spin–orbit coupling", "program": "dft", "known_error": "In our tests on 11 semiconductors with no atom heavier than tellurium, r²SCAN's split-off energies were typically 5% under the measured ones (in Carrier and Wei, arXiv:cond-mat/0403409), while its gaps are usually too narrow, and its spin splittings have had only one test against measurement (Sakano et al., arXiv:1205.3005)."}, "notes": ["The bands, and so the gap, were made self-consistent with spin–orbit coupling, with no atom moved.", "The remaining notes are on the crystal's structure and ground state.", "Without spin–orbit coupling, the gap in r²SCAN+rVV10 of a compound of Pb, Bi or Po can be far wider than the real one, as it is in PbTe and Bi₂Te₃.", "With spin–orbit coupling a gap in r²SCAN+rVV10 is usually too narrow, so it needn't be nearer the real one than the gap without."], "structure": {"cell": {"a": 4.389, "c": 31.817}, "sites": [["Pb", "3a", 0, 0, 0], ["Y", "6c", 0, 0, 0.3866], ["I", "6c", 0, 0, 0.2198]], "relaxed_in": "r²SCAN+rVV10", "starting_structure": "a calculated one, made by putting other elements into a structure from the Materials Project or the Crystallography Open Database and relaxing it with the learned potential PET-OMat"}, "values": {"r²SCAN_gap_without_the_coupling_eV": 0.27, "r²SCAN_gap_with_the_coupling_eV": 0.0}, "ground_state": {"method": "r²SCAN+rVV10", "program": "dft", "energy_above_hull_meV_per_atom": 0, "magnetic_order": "none"}, "notes_on_the_results": {"notes": ["With the coupling any gap is under 0.05 eV in this functional, so there are no band edges to tell of.", "The remaining notes are on the crystal's structure and ground state.", "Spin–orbit coupling takes the ground state's density of states at the Fermi level from 0.00 to 0.09 per eV per atom."]}, "run_times": {"this_property": ["r²SCAN single point, 2 runs (5 atoms): 7 s (338 k-points) and 9 s (64 k-points) on 4 vCPUs (Intel Xeon).", "r²SCAN single point with band energies, 2 runs (5 atoms, 144 k-points): 8 s (bands at 95 k-points) and 13 s (bands at 44 k-points) on 4 vCPUs.", "r²SCAN+SOC single point with band energies (5 atoms, 100 k-points, with a search for the band edges over many further k-points): 9 s on 16 vCPUs (AMD EPYC).", "Together these used 4.9 vCPU-minutes."]}}